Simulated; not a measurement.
{"formula": "Ti2Ta2C3", "space_group": "C2/m", "property": "Bader charges", "method": {"name": "r²SCAN, with Bader's analysis of the density", "program": "our DFT code", "known_error": "In our tests on over 100 crystals, our DFT code's and VASP's mean charges of an element differed by 0.01 e in the median, and by about 0.3 e at most, in perchlorates, where our DFT code's match a calculation with all the electrons."}, "notes": ["Sites are numbered by element in the order of the structure's list, and are given only where an element's atoms differ by 0.05 e or more.", "A Bader charge is not an oxidation state: in a salt it's usually smaller, and in an alloy it also counts how the atoms share the space.", "Our own script averages the atoms' charges, and gives any maximum of the density on a bond between two like atoms of a non-metal or metalloid to those atoms.", "Electrons between the atoms, as in an electride, count as an atom's unless the density has a maximum there.", "The values leave out spin–orbit coupling."], "values": {"mean_charges_e": {"Ti": 1.48, "Ta": 1.59, "C": -2.05}, "charges_of_unlike_sites_e": {"C1": -2.11, "C2": -2.01}, "mean_basin_volumes_Å3": {"Ti": 10.1, "Ta": 13.7, "C": 12.3}}, "structure": {"cell": {"a": 10.37, "b": 3.117, "c": 5.326, "beta": 101.69}, "sites": [["Ti", "4i", 0.1375, 0, 0.3663], ["Ta", "4i", 0.377, 0, 0.1182], ["C", "2a", 0, 0, 0], ["C", "4i", 0.2496, 0, 0.7477]], "relaxed_in": "r²SCAN", "starting_structure": "a calculated one from the Alexandria database"}, "ground_state": {"method": "r²SCAN", "program": "our DFT code", "energy_above_hull_meV_per_atom": 21, "magnetic_order": "none"}, "run_times": {"this_property": ["Our DFT code, r²SCAN single point with Bader charges (7 atoms, 1,024 k-points): 33 s on 4 vCPUs (AMD EPYC)."]}}